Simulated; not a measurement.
{"formula": "HfZrFeRu", "space_group": "F-43m", "property": "magnetic ground state among collinear orders", "method": {"name": "r²SCAN", "program": "dft", "known_error": "On metals of V to Ni other than oxides and halides in our tests, it told rightly whether a magnet has a net moment or is an antiferromagnet in 82 of 96, made strong magnets' net moments 14% too large on average, and gave moments to 13 of 22 that have no magnetic order. Its competing phases and elements may have used any of our builds. Put on one zero, their energies agreed within 0.13 meV per atom in nine of ten, but about one magnetic run in fifty ended in another state."}, "notes": ["The moments are spins alone, and a site's is that within a sphere whose radius is about 0.4 of its atom's shortest bond.", "The values with spin–orbit coupling rest on a further run, with no atom moved and the spins started along c. All the others leave it out.", "r²SCAN puts the magnetic metals Cr, Fe and Co too low in energy beside many of their compounds, so one that has been made can seem unstable, most of all where that element is among its competing phases.", "Plain r²SCAN's moments in the antiferromagnetic metals that we tested were about right where the measured ones are large, but 1 to 2 μB too high where those are about 2 μB or less. Plain r²SCAN also gives moments, small or large, to many metals that have no magnetic order."], "caution": "Some of these results are doubtful; see the notes after them.", "structure": {"cell": {"a": 6.418}, "sites": [["Hf", "4a", 0, 0, 0], ["Zr", "4b", 0.5, 0.5, 0.5], ["Fe", "4c", 0.25, 0.25, 0.25], ["Ru", "4d", 0.75, 0.75, 0.75]], "relaxed_in": "r²SCAN", "starting_structure": "a calculated one from the Alexandria database"}, "values": {"magnetic_order": "antiferromagnetic", "kind_of_order_is_decided_in_this_method": true, "net_moment_μB_per_formula_unit": 0.0, "site_moments_μB": {"Fe": [1.28, -1.28], "Ru": [0.12, -0.12]}, "with_spin_orbit": {"sizes_of_spin_moments_μB": {"Fe": 1.29}}, "without_it_on_the_same_k_points": {"sizes_of_spin_moments_μB": {"Fe": 1.29}}, "list_of_orders": [{"order": "the ground state's order (spins opposed in 2/3 of the Fe–Fe pairs at 4.54 Å and none at 6.42 Å)", "energy_meV_per_magnetic_atom": -45}, {"order": "spins opposed in 2/3 of the Fe–Fe pairs at 4.54 Å and 1/3 at 6.42 Å", "energy_meV_per_magnetic_atom": -33}, {"order": "parallel spins on Fe", "energy_meV_per_magnetic_atom": 0}, {"order": "spins opposed in half of the Fe–Fe pairs at 4.54 Å and all at 6.42 Å (0.7 μB on Fe)", "energy_meV_per_magnetic_atom": 3.4}]}, "ground_state": {"method": "r²SCAN", "program": "dft", "energy_above_hull_meV_per_atom": 93}, "notes_on_the_results": {"notes": ["By their coarse meshes of k-points, the list's energies can be several meV off.", "Spins are opposed in 2/3 of the Fe–Fe pairs at 4.54 Å and in none at 6.42 Å. The spins form alternating (100) layers, 3.2 Å apart.", "This is the lowest state found from eight collinear starts. The list's distances and energies, per Fe, are from rougher runs with fewer k-points, on the structure relaxed from parallel spins. With the two compared states relaxed and with the full k-points, this state lies 46 meV per Fe below the state whose large Fe spins are parallel. The list leaves out the state without moments, which lies at +19.6.", "In its magnetic order, a distortion strains the crystal by up to 0.3%, which is averaged out in the structure that is given."]}}